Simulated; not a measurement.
{"property": "adsorption energy", "adsorbate": "CH3I", "adsorbate_name": "iodomethane", "adsorbate_formula": "CH3I", "surface": "α-cristobalite SiO₂(101) with 4.9 single silanols per nm²", "series": ["Adsorption of compounds of C on α-cristobalite SiO₂(101) with 4.9 single silanols per nm², changing the ligands", "Adsorption of CH3I on the metals, nitrides and oxides that meet in selective deposition, changing the surface"], "definition": "The energy of the slab with one adsorbate, less those of the relaxed clean slab and the free adsorbate, so that a negative one means binding. It has no zero-point, thermal or spin–orbit term.", "method": "Plane-wave PAW DFT, with a dipole correction and Gaussian smearing of 0.01 eV, extrapolated to none. r²SCAN+rVV10 relaxed the slabs at a cutoff of 570 eV with the Γ point. rev-vdW-DF2, RPBE-D3, HSE06-D3 and ωB97M-V are self-consistent single points on those structures, at 510 eV (570 for ωB97M-V). D3 is the dftd3 library's, with zero damping for RPBE and Becke–Johnson damping for HSE06. The free adsorbate is in a box, at Γ. The DFT code's cutoffs are the middle of a smooth edge, and its single points have its search for lower electronic states. The slab's runs have no spin, and that with the adsorbate was tested for a magnetic state.", "slab": "The slab was cut from the bulk crystal, with two sheets of tetrahedra. Its lowest layers are held at the bulk's places, and their cut bonds are capped with H. Its top was annealed with the learned potential PET-MAD-S 1.6, and r²SCAN+rVV10 then chose among several forms. Its cell has 64 O, 32 Si and 16 H, and one adsorbate on one side, which is 0.61 per nm².", "search": "The learned potential PET-MAD with D3 proposed poses from 80 starts and 48 further moves. DFT took a few steps in 10 trials, and went on to relax 4. The search was for the whole molecule, and didn't look for its reactions, whose products may lie much lower. Starts were put in contact, so a barrier may lie between the gas and a structure here.", "known_errors": "Against 14 measured energies of small molecules on hydroxylated silica, r²SCAN+rVV10 failed our check. It missed them by 0.51 eV on average (95% of their mean), mostly binding too strongly, and changes between like cases by 0.30 eV (326%). The other methods' errors in the energies were 83% in rev-vdW-DF2, 78% in RPBE-D3, 101% in HSE06-D3 and 93% in ωB97M-V. All but one of those cases set a powder against the best site of a small patch of glass, which has deep hollows and strained Si. They leave out additions across a Si–O bond, by a rule made after the first results. On quartz, the one crystal, r²SCAN+rVV10's error was 5%. None of those adsorbates had I. In 76 adsorptions of molecules on silicon and, less often, its oxide and nitride, mostly weak ones, the mean differences from our values corrected to CCSD(T) were 8% (0.05 eV) for r²SCAN+rVV10, 10% for rev-vdW-DF2, 12% for ωB97M-V, 15% for RPBE-D3 and 17% for HSE06-D3. In 70 random cases, two searches that were at least as thorough as this one differed by over 0.05 eV in five (by up to 1.2 eV, or about 50%), and in a sixth only one of them found a minimum with the molecule whole. So a lower structure is missed in a few per cent or more. In 25 cases, 1.3 to 2 times the area moved the energy by 0.02 eV on average (1%), and 0.19 at most. In 27 cases on nine crystalline faces, a slab half as thick again moved it by 0.01 eV on average (1%) and 0.08 at most, but on rutile TiO₂(110) the thickness moved it by up to 0.3 eV (12%).", "adsorption_energy_eV": {"r²SCAN+rVV10": -0.44, "rev-vdW-DF2": -0.39, "RPBE-D3": -0.39, "HSE06-D3": -0.52, "ωB97M-V": -0.45}, "agreement": "The 5 functionals agree on the sign. They span 0.13 eV, or 30% of r²SCAN+rVV10's value.", "in_r²SCAN+rVV10": {"geometry": {"about": "A bond here is a distance within 0.4 Å of the sum of two covalent radii, or 0.3 Å with H.", "binding": "No atom of it is within bonding distance of the surface. It accepts 1 hydrogen bond.", "hydrogen_bonds_ang": [{"surface O–H···I": 2.73}], "height_of_its_lowest_I_over_the_outermost_O_ang": 1.57, "its_most_changed_bonds_free_and_adsorbed_ang": {"I–C": [[2.143, 2.149]], "C–H": [[1.083, 1.085], [1.083, 1.084], [1.083, 1.084]]}, "largest_move_in_the_slab_but_for_H_ang": {"O": 0.19}, "shortest_distance_to_its_periodic_images_ang": 10.37}, "parts_of_the_energy_eV": {"straining_the_slab": 0.04, "straining_the_adsorbate": 0.0, "joining_the_two_in_those_shapes": -0.48}, "rVV10's_term_within_the_whole_eV": -0.19, "bader_charges_e": {"net_on_the_adsorbate's_atoms": 0.04, "at_its_closest_bonds_before_and_after": {"surface H (which had bonds to 1 O)": [0.62, 0.61], "adsorbate I (which had bonds to 1 C)": [0.0, 0.02]}}, "dipole_of_the_free_adsorbate_debye": 1.77, "shift_of_the_vacuum_level_on_adsorption_eV": -0.13, "vibrations": {"about": "Harmonic and unscaled. The slab is fixed. Modes against the surface are rough, and those under 100 cm⁻¹ aren't listed.", "free_per_cm": [3199, 3198, 3081, 1463, 1463, 1269, 898, 897, 538], "adsorbed_per_cm": [3201, 3194, 3074, 1469, 1454, 1268, 914, 904, 529, 110], "change_of_zero_point_energy_on_adsorption_eV": 0.02}, "structure": {"about": "In Å, from the slab's nearest atom, with z along the outward normal.", "cell_ang": [[12.857, 0.0, 0.0], [-2.052, 12.692, 0.0], [0.0, 0.0, 25.0]], "adsorbate": ["C -2.86 -0.74 1.95", "H -3.80 -0.52 1.47", "H -2.86 -0.45 2.99", "H -2.02 -0.32 1.41", "I -2.62 -2.88 1.88"], "nearest_atoms_of_the_slab": ["O 0.00 0.00 0.00", "O -4.33 -1.12 -1.04", "H -5.15 -3.12 0.88", "H 0.91 -0.03 0.32", "O -1.79 -1.01 -1.70", "O -5.89 -2.77 0.37", "Si -0.24 -0.65 -1.48", "Si -3.25 -0.39 -1.99", "Si -5.58 -2.14 -1.09", "O -3.11 1.18 -1.64", "O -2.20 -6.06 0.31", "H -0.08 2.64 0.52", "O -3.17 -4.48 -1.48", "H -2.81 3.19 0.29", "O -0.57 -4.37 -1.03"]}}, "orbital_levels_from_the_vacuum_eV": {"about": "A thin slab's edges differ from a thick crystal's, and may be those of either face. An empty level within 1.2 eV of the vacuum is left out.", "r²SCAN+rVV10": {"clean_slab_over_the_whole_zone": {"highest_filled": -8.31, "lowest_empty": -1.59}, "free_adsorbate": {"highest_filled": -6.41, "lowest_empty": -1.55}, "with_the_adsorbate_on_the_mesh": {"highest_filled": -6.62, "lowest_empty": -1.73, "shares_of_those_on_the_adsorbate": [0.94, 0.82]}}, "HSE06": {"clean_slab_over_the_whole_zone": {"highest_filled": -9.17, "lowest_empty": -1.4}, "free_adsorbate": {"highest_filled": -6.93, "lowest_empty": -1.36}, "with_the_adsorbate_on_the_mesh": {"highest_filled": -7.1, "lowest_empty": -1.44, "shares_of_those_on_the_adsorbate": [0.94, 0.69]}}}, "runs_below": "They are those on the slab with its adsorbate, and any that ran out of memory. The references' had like inputs, and are left out with their warnings. The first steps were stopped after six on purpose, which the DFT code can call a failure.", "run_times": ["search for poses with the learned potential PET-MAD-S 1.6.0 and D3 (117 atoms): 1,263 s on 16 vCPUs (AMD EPYC).", "r²SCAN+rVV10 first steps from several poses in the DFT code, 3 runs (117 atoms): 225 to 356 s each on 8 vCPUs (AMD EPYC, Intel Xeon).", "r²SCAN+rVV10 relaxation, 4 runs (117 atoms): 58 to 117 s each on 8 vCPUs (AMD EPYC).", "r²SCAN+rVV10 forces at displaced structures, for vibrations, in the DFT code (117 atoms): 981 s on 8 vCPUs (AMD EPYC).", "r²SCAN+rVV10 single point, 2 runs (117 atoms): 127 to 170 s each on 8 vCPUs (AMD EPYC).", "rev-vdW-DF2 and RPBE single points (117 atoms): 43 s on 8 vCPUs (AMD EPYC).", "HSE06 single point (117 atoms): 18 s on one H200.", "ωB97M-V single point (117 atoms): 20 s on one H200."]}